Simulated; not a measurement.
{"formula": "TeSe", "space_group": "P1", "property": "self-trapping of a carrier as a small polaron", "of": {"carrier": "hole"}, "method": {"name": "r²SCAN+rVV10 supercell at one k-point, searched from several distortions in PBEsol, with the carrier's self-interaction avoided by taking its energy from an orbital of the distorted, neutral cell and its forces from a run with a twentieth of it", "program": "VASP 6.6.1, with our DFT code for the permittivities", "known_error": "In 34 cases in oxides and halides, of which only three were free holes, it agreed with measurement on whether a carrier traps itself."}, "notes": ["Only a few of the crystal's bonds and sites were distorted, so a trap elsewhere isn't ruled out.", "The values leave out spin–orbit coupling.", "The remaining notes are on the crystal's structure and ground state.", "Without spin–orbit coupling, a narrow gap in r²SCAN+rVV10 of a compound of Sb, Te, Hg or Tl can be too wide as well as too narrow.", "With spin–orbit coupling a gap in r²SCAN+rVV10 is usually too narrow, so it needn't be nearer the real one than the gap without."], "structure": {"cell": {"a": 4.314, "b": 4.361, "c": 10.986, "alpha": 89.07, "beta": 89.46, "gamma": 61.12}, "sites": [["Te", "1a", 0, 0, 0], ["Te", "1a", 0.0043, 0.9924, 0.5149], ["Te", "1a", 0.7362, 0.7229, 0.336], ["Se", "1a", 0.5047, 0.2229, 0.1666], ["Se", "1a", 0.504, 0.23, 0.6816], ["Se", "1a", 0.7339, 0.7725, 0.8357]], "relaxed_in": "r²SCAN+rVV10", "starting_structure": "a calculated one from the Materials Project"}, "values": {"trapping_energy_eV": 0.0}, "ground_state": {"method": "r²SCAN+rVV10", "program": "our DFT code", "energy_above_hull_meV_per_atom": 2, "magnetic_order": "none"}, "notes_on_the_results": {"notes": ["The supercell has 48 atoms, and its images lie 11.5 Å apart. In that cell, at one mean-value k-point, away from Γ, VASP relaxed eight starting distortions with PBEsol, in which none bound the hole, and then the likeliest of them with r²SCAN+rVV10. In r²SCAN+rVV10, at that k-point, the undistorted cell's highest filled orbital is 66% on Te and 34% on Se, counting only what lies within spheres about the atoms.", "No self-trapped hole was found. From the likeliest starting structure it spread too far to count as localised in both functionals, even when the forces that it exerts on the atoms were artificially increased. So the trapping energy is given as 0. A large polaron, wider than the cell, isn't ruled out.", "A starting distortion around a single atom was calculated for Te and Se. A lower state may have been missed, since the starting structures covered one of the three sites of Se and two of the three sites of Te."]}, "run_times": {"this_property": ["Our DFT code, r²SCAN single point, 2 runs (6 atoms): 10 s (50 k-points) and 26 s (252 k-points) on 4 vCPUs (Intel Xeon).", "Our DFT code, r²SCAN single point with band energies, 4 runs (6 atoms, 140 k-points): from 14 s (bands at 15 k-points) to 56 s (bands at 370 k-points) on 4 vCPUs, summing to 2.0 min.", "Our DFT code, r²SCAN single point with band energies (6 atoms, 140 k-points, bands at 15 k-points): 5 s on 16 vCPUs (AMD EPYC).", "Our DFT code, r²SCAN DFPT Γ-point phonons, permittivity and Born charges with their ground state (6 atoms, 252 k-points, further k-points of its own for the field's response): 3.2 min on 16 vCPUs (AMD EPYC)."]}}